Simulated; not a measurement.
{"formula": "Y2ScGa2", "space_group": "C2/m", "property": "plasma frequency and Fermi velocity", "method": {"name": "r²SCAN", "program": "The DFT code and BoltzTraP2 26.3.1", "known_error": "In our tests on 28 metals, its plasma frequencies missed the measured ones by 13% in the median and were mostly too high, most of all in the magnets Fe and FeSn, at 1.7 and 2.6 times the measured."}, "notes": ["BoltzTraP2 interpolated the bands from 248 irreducible k-points. The sums over the Fermi surface are at 300 K, without spin–orbit coupling. The plasma frequency is Drude's, unscreened. All electrons are taken to have one mean free path λ, which isn't calculated. Correlations that make electrons heavier are left out.", "These are the figures of the magnetic order that is given, and can change much with that order."], "caution": "The crystal's structure or ground state is in some doubt; see the notes after the results.", "structure": {"cell": {"a": 11.952, "b": 4.29, "c": 10.755, "beta": 118.75}, "sites": [["Y", "4i", 0.0181, 0, 0.1847], ["Y", "4i", 0.1851, 0, 0.5999], ["Sc", "4i", 0.2834, 0, 0.1322], ["Ga", "4i", 0.3758, 0, 0.9341], ["Ga", "4i", 0.4809, 0, 0.6097]], "relaxed_in": "r²SCAN", "starting_structure": "a calculated one from the Alexandria database"}, "values": {"plasma_frequency_eV": 2.01, "rms_fermi_velocity_1e5_m_per_s": 2.51, "resistivity_times_mean_free_path_1e-16_ohm_m2": 33.4, "lowest_plasma_frequency_eV": 1.45, "highest_plasma_frequency_eV": 2.64, "resistivity_times_mean_free_path_along_best_axis_1e-16_ohm_m2": 20.8, "resistivity_times_mean_free_path_along_worst_axis_1e-16_ohm_m2": 55.2, "spin_polarisation_of_current_percent": 31}, "ground_state": {"method": "r²SCAN", "program": "dft", "energy_above_hull_meV_per_atom": 58, "magnetic_order": "ferromagnetic", "kind_of_order_is_decided_in_this_method": false}, "notes_on_the_results": {"notes": ["The plasma frequency is 2.64 eV along b, 1.76 at 4° from [101] and 1.45 at 11° from [10−1], with a root mean square of 2.01.", "The resistivity times λ is 20.8 × 10⁻¹⁶ Ω m² along b, 42.4 at 17° from the normal to the bc plane and 55.2 at 17° from c, with a harmonic mean of 33.4.", "The mean plasma frequency is 1.62 eV for the majority spin and 1.18 eV for the minority spin, which add in squares. In these sums the two spins have 0.29 and 0.30 states per eV and atom, with root-mean-square velocities of 2.89 and 2.07 × 10⁵ m/s. With one relaxation time, the current's spin polarisation is 31%, in favour of the majority spin.", "The remaining notes are on the crystal's structure and ground state.", "Another structure of this formula, one from OQMD in space group P4/mbm, lies 47 meV per atom below the crystal.", "The magnetic order is undecided, since a rougher run with opposed spins, which are slight within the atomic spheres, ended near or below parallel spins and wasn't followed up. DFT often gives a metal weak moments that the real one lacks, so this one's may not be real."]}, "run_times": {"this_property": ["r²SCAN single point with band energies, 3 runs (10 atoms, 540 k-points, spin-polarised): from 47 s (bands at 112 k-points) to 64 s (bands at 320 k-points) on 16 vCPUs (AMD EPYC), summing to 2.7 min.", "BoltzTraP2, band interpolation and Boltzmann transport, 2 runs (10 atoms): 4 s (14 bands, 112 irreducible k-points) and 5 s (15 bands, 248 irreducible k-points) on 4 vCPUs (AMD EPYC).", "Together these used 44 vCPU-minutes."]}}